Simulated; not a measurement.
{"material": "amorphous SiO₂/largely crystalline HfO₂ with an oxide layer of 50% Dy and 50% Hg", "family": "dipole layers between amorphous silica and largely crystalline hafnia", "design": {"dopant": "Hg", "codopant": "Dy", "share": 50}, "added_cations_1e14_per_cm2": {"Dy": 3.63, "Hg": 3.63}, "method": "Learned potentials made this structure. NEP89 quenched the two films, and PET-MAD relaxed them, and then, with every mass set to 25 u, melted the middle of the stack at 5000 K, held it at 3200 K for 4.5 ps, cooled it to 1400 K in 9 ps and then to 100 K, and relaxed it. r²SCAN in our DFT code at 500 eV (PAW, Γ point, dipole correction) then relaxed it for up to 12 steps, towards 0.12 eV/Å. Atoms tagged 0 stayed where the potentials put them, and those tagged 2 moved as one body. The undoped stacks' and crystalline oxides' values were calculated beforehand in our DFT code, with the same PAW files. A threshold shift is the vacuum step of a blank, which is the same stack with a layer of HfO₂, less this stack's. The learned potential is poor for open 4f shells, so it melted Y in place of Dy, and only the DFT relaxation tells the two apart. There Dy is trivalent, with its 4f electrons held in the core, so their levels are left out of the gap.", "check_against_measurements": "This method missed its check: for six elements, differences between mean shifts were 0.32 V off, where 0.25 was allowed and predicting no change gives 0.44. That supports a large change's direction, and not its size. The other quantities are unchecked. Measured with Dy alone, in other stacks: about −0.25 V from a 1 nm cap, of which an unknown share reached the interface (Van Elshocht et al., Journal of Vacuum Science and Technology B 27, 209, 2009). No measured shift was compared for Hg.", "limits": "There is no silicon channel, gate metal or fixed charge, and the layer was put at the interface by hand. The potentials have no explicit long-range electrostatics. PET-MAD's energies favour large dipoles more than r²SCAN's do, so it probably exaggerates differences between layers. The slab's free faces can set its gap. The melt's height is fixed by an assumed volume for each oxide, which the added thickness mostly repeats.", "note": "This is one small glass. Its step scatters from glass to glass by 0.6 to 1.2 V, depending on the layer, so only the mean of many is a prediction. A state's shares are as our DFT code divides it among the atoms, and another division would give other shares.", "caution": "Some of these results are doubtful; see the notes after them.", "zero_of_the_shifts": "The blank only adds HfO₂ to HfO₂, which should shift nothing, yet its vacuum step lies 0.26 ± 0.05 V from that of the stack with no layer, for an unknown cause. So the zero of these shifts is unsure by about that much, and those from the blank were mostly more negative than the measured ones.", "left_out_of_the_mean_because": "the gap was under 0.2 eV", "r2SCAN": {"vacuum_step_hafnia_less_silica_eV": -0.622, "slab_gap_eV": 0.028, "highest_filled_state_shares": {"O": 0.95, "Si": 0.0, "Hf": 0.04, "Dy": 0.0, "Hg": 0.0}, "lowest_empty_state_shares": {"O": 0.64, "Si": 0.0, "Hf": 0.02, "Dy": 0.0, "Hg": 0.33}, "threshold_shift_V": -0.655, "largest_force_left_eV_per_angstrom": 0.075, "dopants": {"Dy": {"effective_coordination_number": 5.23, "oxygen_bond_angstrom": 2.244, "share_of_its_oxygens_on_Si": 0.45, "share_of_its_oxygens_on_Hf": 0.6}, "Hg": {"effective_coordination_number": 2.38, "oxygen_bond_angstrom": 2.17, "share_of_its_oxygens_on_Si": 0.22, "share_of_its_oxygens_on_Hf": 0.78}}, "Si_O_Si_bridges": 44, "oxygens_on_one_Si": 8, "O_O_bonds": 0}, "structure_from_the_learned_potentials": {"cell_angstrom": [10.5, 10.5, 29.0], "elements": "O O O O O O Si O Si Si Si O O O O O Si Si Si O O O O O O Si Si Si O O O Si O O O O Si O O O O Si O O O O Si Si O O Si Si O O Si O O O O O Si Si Si Si O O O Si O O O Si O O Hf O O Hf Hf Hf O O O Hf O O O O Hf O O O Hf O O Hf O O O O Hf O Hf O O Hf O O O O O O Hf Hf Hf O Hf Hf O O O Hf Hf O Hf O O O Hf O Hf O O O O O O O O Hf Hf O O Hf O O Dy O O O Hg Hg O Hg Dy O Dy O Dy O Hg O", "tags": "010001100100101110101101100111011110100001101111011100001100000110101010222211121121122122122121222111221222211122111111122211121211212121222211111111111111111111", "positions_angstrom": [[2.609, 7.785, 8.168], [3.035, 5.937, 11.674], [5.663, 5.964, 8.385], [4.306, 8.141, 6.22], [8.296, 1.01, 6.057], [7.115, 4.919, 11.522], [9.258, 2.242, 11.028], [8.242, 5.737, 7.38], [5.286, 4.387, 8.319], [10.079, 6.877, 13.57], [10.488, 8.053, 6.334], [6.395, 3.799, 7.31], [3.365, 3.161, 11.359], [2.153, 3.563, 5.6], [5.522, 3.771, 9.784], [1.27, 9.77, 9.33], [2.361, 4.445, 11.423], [8.825, 5.439, 5.894], [1.282, 8.187, 8.994], [3.838, 4.085, 7.657], [4.718, 1.135, 10.075], [2.988, 8.668, 12.065], [0.274, 1.742, 5.89], [7.718, 2.476, 10.54], [6.18, 9.999, 12.681], [6.728, 1.001, 6.387], [0.624, 3.317, 6.134], [2.722, 10.038, 12.971], [7.871, 6.712, 9.681], [8.639, 9.38, 11.852], [6.477, 1.127, 8.015], [5.724, 0.223, 9.174], [9.66, 8.258, 14.281], [6.702, 9.837, 10.105], [5.696, 2.594, 12.11], [6.797, 8.0, 7.404], [0.861, 3.398, 9.242], [1.538, 8.068, 5.816], [9.853, 0.628, 8.084], [2.889, 5.972, 6.145], [6.051, 10.086, 5.963], [2.127, 7.308, 11.781], [1.43, 1.862, 9.259], [4.785, 4.361, 5.24], [3.781, 0.809, 12.543], [1.836, 4.5, 9.868], [4.313, 1.89, 11.451], [0.396, 0.606, 9.321], [9.567, 6.902, 5.596], [10.023, 3.405, 10.173], [7.086, 9.276, 11.606], [7.784, 6.414, 11.282], [9.976, 4.324, 5.564], [4.895, 9.647, 8.285], [7.15, 6.618, 8.197], [6.222, 2.207, 5.403], [6.686, 3.042, 18.651], [1.279, 7.42, 10.392], [7.487, 4.775, 5.131], [0.604, 3.731, 7.688], [3.409, 4.463, 6.123], [5.507, 8.925, 6.966], [6.265, 3.812, 5.689], [6.558, 3.486, 10.997], [1.055, 7.118, 12.951], [0.049, 7.833, 7.986], [9.298, 2.176, 12.634], [2.859, 7.511, 6.585], [9.062, 6.435, 12.285], [9.984, 9.557, 5.985], [6.726, 7.588, 11.799], [9.77, 0.587, 6.478], [8.839, 3.699, 21.855], [1.846, 8.95, 21.862], [7.09, 10.364, 22.34], [3.59, 1.304, 23.869], [7.953, 0.307, 14.951], [0.32, 5.168, 16.662], [8.619, 1.695, 16.367], [5.341, 2.451, 23.443], [3.467, 4.984, 20.216], [1.504, 2.057, 18.563], [3.595, 8.995, 23.82], [5.368, 1.747, 17.644], [4.489, 7.473, 19.523], [1.843, 6.228, 22.052], [7.092, 6.554, 23.864], [0.136, 10.332, 20.192], [7.091, 5.114, 22.339], [1.842, 3.7, 21.858], [3.606, 10.201, 20.278], [5.345, 3.697, 21.856], [3.591, 10.363, 22.344], [7.176, 4.994, 20.214], [8.841, 8.948, 21.858], [8.747, 3.932, 19.372], [0.093, 6.554, 23.867], [5.34, 0.976, 22.055], [7.092, 1.305, 23.865], [5.627, 9.635, 15.61], [3.126, 6.595, 18.362], [4.897, 5.263, 17.996], [8.841, 2.451, 23.44], [3.593, 3.746, 23.814], [1.76, 7.839, 19.134], [1.844, 7.699, 23.444], [1.842, 0.978, 22.054], [0.091, 1.306, 23.867], [3.594, 6.552, 23.865], [1.841, 4.912, 18.14], [6.929, 8.626, 18.355], [3.849, 7.68, 16.84], [0.092, 10.365, 22.343], [3.592, 5.114, 22.338], [5.391, 9.184, 19.653], [3.715, 1.439, 16.238], [1.735, 1.689, 16.676], [1.863, 9.711, 19.495], [9.247, 5.095, 17.88], [1.969, 10.15, 17.427], [1.296, 3.561, 15.904], [5.342, 7.7, 23.44], [1.842, 2.451, 23.442], [0.091, 8.996, 23.818], [5.349, 4.18, 19.657], [7.168, 0.676, 17.532], [6.895, 10.42, 20.315], [8.842, 0.975, 22.052], [1.948, 3.648, 19.672], [5.34, 8.948, 21.856], [7.396, 9.292, 16.521], [9.288, 9.917, 17.21], [5.342, 6.226, 22.05], [4.123, 2.683, 19.014], [7.089, 8.997, 23.815], [1.264, 4.12, 12.509], [7.092, 3.748, 23.816], [7.627, 7.361, 15.962], [0.089, 3.747, 23.814], [0.092, 5.115, 22.34], [8.842, 7.7, 23.443], [8.843, 6.227, 22.053], [8.821, 3.457, 15.514], [3.733, 9.56, 16.407], [0.097, 4.363, 20.171], [10.166, 5.616, 14.622], [0.017, 3.373, 14.046], [9.179, 2.179, 18.378], [1.236, 0.057, 12.862], [9.921, 0.83, 10.582], [6.426, 6.669, 13.964], [6.705, 4.328, 15.059], [3.193, 9.769, 14.487], [6.36, 6.393, 17.228], [9.676, 10.328, 13.444], [4.752, 10.332, 18.054], [5.718, 0.782, 14.245], [0.038, 1.298, 15.507], [8.686, 0.144, 19.262], [1.309, 6.857, 16.601], [0.105, 8.438, 16.764], [6.317, 2.353, 15.827]]}, "structure_after_r2SCAN": {"cell_angstrom": [10.5, 10.5, 29.0], "elements": "O O O O O O Si O Si Si Si O O O O O Si Si Si O O O O O O Si Si Si O O O Si O O O O Si O O O O Si O O O O Si Si O O Si Si O O Si O O O O O Si Si Si Si O O O Si O O O Si O O Hf O O Hf Hf Hf O O O Hf O O O O Hf O O O Hf O O Hf O O O O Hf O Hf O O Hf O O O O O O Hf Hf Hf O Hf Hf O O O Hf Hf O Hf O O O Hf O Hf O O O O O O O O Hf Hf O O Hf O O Dy O O O Hg Hg O Hg Dy O Dy O Dy O Hg O", "tags": "010001100100101110101101100111011110100001101111011100001100000110101010222211121121122122122121222111221222211122111111122211121211212121222211111111111111111111", "positions_angstrom": [[2.609, 7.785, 8.168], [2.913, 6.033, 11.731], [5.663, 5.964, 8.385], [4.306, 8.141, 6.22], [8.296, 1.01, 6.057], [7.063, 4.921, 11.581], [9.178, 2.246, 10.963], [8.242, 5.737, 7.38], [5.286, 4.387, 8.319], [9.905, 7.107, 13.524], [10.488, 8.053, 6.334], [6.395, 3.799, 7.31], [3.311, 3.321, 11.41], [2.153, 3.563, 5.6], [5.475, 3.817, 9.803], [1.271, 9.793, 9.321], [2.243, 4.552, 11.441], [8.825, 5.439, 5.894], [1.276, 8.208, 8.98], [3.838, 4.085, 7.657], [4.517, 1.318, 9.868], [2.859, 8.755, 12.054], [0.274, 1.742, 5.89], [7.644, 2.497, 10.471], [5.746, 9.557, 12.922], [6.728, 1.001, 6.387], [0.624, 3.317, 6.134], [2.545, 10.171, 12.851], [7.874, 6.674, 9.668], [8.254, 9.675, 12.049], [6.477, 1.127, 8.015], [5.593, 0.32, 9.146], [9.504, 8.48, 14.242], [6.374, 10.047, 10.32], [5.614, 2.537, 12.029], [6.797, 8.0, 7.404], [0.817, 3.42, 9.246], [1.538, 8.068, 5.816], [9.853, 0.628, 8.084], [2.889, 5.972, 6.145], [6.051, 10.086, 5.963], [1.996, 7.396, 11.794], [1.396, 1.887, 9.326], [4.785, 4.361, 5.24], [3.647, 0.856, 12.317], [1.754, 4.556, 9.878], [4.177, 2.002, 11.299], [0.373, 0.617, 9.335], [9.567, 6.902, 5.596], [9.949, 3.411, 10.125], [6.781, 9.285, 11.696], [7.679, 6.435, 11.259], [9.976, 4.324, 5.564], [4.895, 9.647, 8.285], [7.15, 6.618, 8.197], [6.222, 2.207, 5.403], [6.248, 3.521, 18.411], [1.193, 7.455, 10.385], [7.487, 4.775, 5.131], [0.604, 3.731, 7.688], [3.409, 4.463, 6.123], [5.507, 8.925, 6.966], [6.265, 3.812, 5.689], [6.514, 3.499, 10.994], [0.913, 7.256, 12.959], [0.049, 7.833, 7.986], [9.187, 2.263, 12.567], [2.859, 7.511, 6.585], [8.94, 6.617, 12.244], [9.984, 9.557, 5.985], [6.574, 7.597, 11.617], [9.77, 0.587, 6.478], [8.378, 4.179, 21.706], [1.385, 9.43, 21.713], [6.629, 10.844, 22.191], [3.129, 1.784, 23.72], [7.577, 0.542, 14.884], [-0.04, 5.55, 16.574], [8.118, 2.096, 16.188], [4.88, 2.931, 23.294], [3.017, 5.416, 20.06], [1.037, 2.42, 18.564], [3.134, 9.475, 23.671], [4.905, 2.153, 17.476], [3.77, 8.029, 19.479], [1.382, 6.708, 21.903], [6.631, 7.034, 23.716], [-0.296, 10.777, 20.071], [6.63, 5.593, 22.19], [1.381, 4.18, 21.709], [3.138, 10.676, 20.142], [4.884, 4.177, 21.707], [3.13, 10.843, 22.195], [6.711, 5.45, 20.049], [8.38, 9.428, 21.71], [8.281, 4.46, 19.15], [-0.368, 7.034, 23.718], [4.879, 1.456, 21.906], [6.631, 1.785, 23.716], [5.247, 10.062, 15.68], [2.609, 6.989, 18.24], [4.441, 5.778, 17.93], [8.38, 2.931, 23.291], [3.132, 4.226, 23.665], [1.137, 8.139, 19.033], [1.383, 8.179, 23.296], [1.381, 1.458, 21.905], [-0.37, 1.786, 23.718], [3.132, 7.032, 23.716], [1.433, 5.264, 18.005], [6.273, 8.797, 18.215], [3.428, 8.07, 16.753], [-0.369, 10.845, 22.194], [3.131, 5.593, 22.19], [4.906, 9.623, 19.563], [3.174, 1.8, 16.202], [1.235, 2.004, 16.689], [1.398, 9.994, 19.495], [8.777, 5.58, 17.637], [1.51, 10.463, 17.376], [0.802, 3.847, 15.879], [4.881, 8.18, 23.292], [1.381, 2.931, 23.294], [-0.37, 9.476, 23.669], [4.898, 4.581, 19.523], [6.762, 1.071, 17.451], [6.464, 10.839, 20.139], [8.38, 1.455, 21.903], [1.483, 4.05, 19.576], [4.879, 9.428, 21.707], [6.994, 9.663, 16.548], [8.833, 10.201, 17.343], [4.881, 6.705, 21.901], [3.699, 3.101, 18.842], [6.628, 9.477, 23.666], [1.124, 4.216, 12.499], [6.631, 4.228, 23.668], [7.2, 7.754, 15.731], [-0.372, 4.227, 23.665], [-0.37, 5.595, 22.191], [8.381, 8.18, 23.294], [8.382, 6.707, 21.904], [8.262, 3.752, 15.143], [3.303, 9.964, 16.361], [-0.376, 4.812, 19.98], [9.904, 5.843, 14.561], [-0.301, 3.65, 13.96], [8.758, 2.717, 18.124], [1.046, 0.142, 12.762], [9.837, 0.821, 10.558], [5.846, 7.473, 13.925], [6.319, 4.804, 14.963], [3.048, 10.079, 14.376], [5.866, 6.796, 16.975], [9.499, 10.572, 13.515], [4.322, 10.768, 17.972], [5.434, 0.926, 14.084], [-0.436, 1.6, 15.432], [8.305, 0.818, 19.222], [0.935, 7.254, 16.504], [-0.353, 8.745, 16.866], [5.837, 2.638, 15.607]]}, "notes_on_the_results": {"known_limit": "Where our DFT code holds a lanthanide's 4f shell in the core, it uses pslibrary's PAW files with an added f projector. That projector was set by agreement with VASP, so a repeat in VASP isn't wholly independent. "}, "run_times": ["melt and quench of 2 cells with the learned potential PET-MAD, 64 runs (162 atoms): 2,277 to 5,205 s each on 4 vCPUs (AMD EPYC, Intel Xeon).", "r²SCAN relaxation in our DFT code, 122 runs (162 atoms): 187 to 1,549 s each on 16 vCPUs (AMD EPYC, Intel Xeon).", "HSE06 single point in our DFT code, 3 runs (162 atoms): 560 to 1,473 s each on 16 vCPUs (AMD EPYC, Intel Xeon)."]}